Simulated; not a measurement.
{"formula": "Pa2N3H", "space_group": "C2/m", "property": "band gap", "method": {"name": "HSE06, without phonons or spin–orbit coupling, but for the values that name the coupling", "program": "dft", "known_error": "In our three tests on gaps that end in an empty f level, HSE06 without spin–orbit coupling lay 0 to 1.1 eV above the measured optical gap."}, "notes": ["HSE06's band edges were sought on its k-mesh, at points where the ground state's bands lie at or near their edges, and where its own levels pointed to a narrower gap. So a place that symmetry doesn't fix is usually taken from those bands, and is only rough.", "The change that spin–orbit coupling makes to the gap is from HSE06 made self-consistent with it.", "Coordinates of k are in the reciprocal axes of the conventional cell.", "The remaining notes are on the crystal's structure and ground state.", "Few compounds of Pa have been made, so a missing competing phase is likelier than usual."], "structure": {"cell": {"a": 12.637, "b": 3.814, "c": 6.656, "beta": 99.42}, "sites": [["Pa", "4i", 0.1267, 0, 0.3895], ["Pa", "4i", 0.3663, 0, 0.1333], ["N", "4i", 0.0579, 0, 0.6991], ["N", "4i", 0.1845, 0, 0.0771], ["N", "4i", 0.3187, 0, 0.4519], ["H", "4i", 0.4409, 0, 0.8207]], "relaxed_in": "r²SCAN", "starting_structure": "a calculated one from the Alexandria database"}, "values": {"band_gap_eV": 2.43, "gap_type": "indirect", "valence_top_at": "near k = (1, 0.33, 0)", "conduction_bottom_at": "near k = (0.75, 0, 0.38)", "least_direct_gap_eV": 2.68, "least_direct_gap_at": "near k = (1, 0.33, 0)", "band_gap_with_spin_orbit_eV": 2.38, "least_direct_gap_with_spin_orbit_eV": 2.63}, "ground_state": {"method": "r²SCAN", "program": "dft", "energy_above_hull_meV_per_atom": 0, "band_gap_eV": 1.66, "band_gap_with_spin_orbit_eV": 1.59, "magnetic_order": "none"}, "run_times": {"this_property": ["HSE06 single point with band energies, 2 runs (12 atoms): 22 s (30 k-points, bands at 2 k-points) and 85 s (72 k-points, bands at 7 k-points) on 16 vCPUs (AMD EPYC).", "HSE06+SOC single point with band energies (12 atoms, 30 k-points, bands at 2 k-points): 3.0 min on 16 vCPUs (Intel Xeon).", "Together these used 77 vCPU-minutes."]}}